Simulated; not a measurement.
{"formula": "Sr2P6O17", "space_group": "P2_1", "property": "point defect", "of": {"defect": "O vacancy", "site": ["O", "2a", 0.4564, 0.5155, 0.5623]}, "method": {"name": "r²SCAN supercell at one k-point, searched from several starting structures in PBEsol, corrected for its size, and set against HSE06's band edges", "program": "VASP 6.6.1, with our DFT code for the band edges and the permittivity, and pydefect 0.10.1 for the correction", "known_error": "Seven anion vacancies' levels were 0.6 eV from measured ones on average; formation energies were 0.5 eV off for Schottky and Frenkel pairs, nearly all in halides, and a like calculation of neutral oxygen vacancies was 0.8 eV off."}, "notes": ["The remaining notes are on the crystal's structure and ground state.", "The gap in r²SCAN is typically 20 to 30% too narrow, by our tests."], "caution": "Some of these results are doubtful; see the notes after them.", "values": {"host_band_gap_eV": 7.49, "stable_charges": [2, 0], "further_charges_may_be_stable": true, "transition_levels": [{"charges": "+2/0", "above_valence_band_eV": 2.61, "below_conduction_band_eV": 4.88}], "formation_energy_with_fermi_level_at_valence_band_top_eV": {"+2": -4.1, "+1": -0.84, "0": 1.11}, "formation_energy_with_fermi_level_in_mid_gap_eV": 1.11, "growth_for_these_energies": {"favours_the_defect": "most", "chemical_potentials_from_elements_at_0_K_eV": {"O": -3.02}, "in_equilibrium_with": ["elemental P", "solid SrP₂O₆ from the Materials Project"]}, "opposite_growth": {"chemical_potentials_from_elements_at_0_K_eV": {"O": -1.1}, "in_equilibrium_with": ["O₂ gas at 1000 K and 1 bar"], "adds_to_formation_energy_eV": 1.92}}, "structure": {"cell": {"a": 7.189, "b": 13.318, "c": 7.204, "beta": 105.33}, "sites": [["Sr", "2a", 0.19, 0, 0.3784], ["Sr", "2a", 0.2155, 0.7143, 0.6716], ["P", "2a", 0.0134, 0.7799, 0.1016], ["P", "2a", 0.2425, 0.4595, 0.0228], ["P", "2a", 0.2592, 0.4911, 0.4466], ["P", "2a", 0.318, 0.2695, 0.4985], ["P", "2a", 0.3243, 0.9666, 0.8817], ["P", "2a", 0.34, 0.1811, 0.8839], ["O", "2a", 0.079, 0.8212, 0.3], ["O", "2a", 0.0946, 0.552, 0.4727], ["O", "2a", 0.1238, 0.1846, 0.8908], ["O", "2a", 0.1443, 0.5239, 0.8617], ["O", "2a", 0.1464, 0.7505, 0.9882], ["O", "2a", 0.1521, 0.3537, 0.031], ["O", "2a", 0.1693, 0.1924, 0.4134], ["O", "2a", 0.2064, 0.3754, 0.4618], ["O", "2a", 0.2269, 0.979, 0.0359], ["O", "2a", 0.2553, 0.5065, 0.2223], ["O", "2a", 0.2469, 0.9033, 0.7091], ["O", "2a", 0.3517, 0.076, 0.7856], ["O", "2a", 0.3634, 0.2614, 0.7338], ["O", "2a", 0.4564, 0.5155, 0.5623], ["O", "2a", 0.455, 0.435, 0.0198], ["O", "2a", 0.479, 0.1921, 0.0709], ["O", "2a", 0.4942, 0.7748, 0.5459]], "relaxed_in": "r²SCAN", "starting_structure": "a measured one from the Crystallography Open Database"}, "ground_state": {"method": "r²SCAN", "program": "our DFT code", "energy_above_hull_meV_per_atom": 0, "magnetic_order": "none"}, "notes_on_the_results": {"notes": ["Charges from +2 to 0 were calculated, in a supercell of 100 atoms whose images lie 8.7 Å apart. There, at one mean-value k-point, away from Γ, VASP relaxed eight defect structures with PBEsol, and then, with r²SCAN, the best at each charge that the defect held. A relaxation stops, often at its first step in the second functional, once it is predicted to gain under 4 meV more in the first or 8 meV in the second, and that gain is counted. One that runs out of steps may have up to 50 meV left. The size correction (after Kumagai and Oba) uses a static permittivity of 5.6 to 7.1 by axis. Of two sites it is on the one that is lowest at a charge of +2, by 3.72 eV in PBEsol. Its other charges were started only there, and on another site its levels may differ. Of the 17 sites that O has, only three were calculated.", "Aligned by the mean electrostatic potential, HSE06's valence-band top lies 0.85 eV below r²SCAN's, and its conduction-band bottom 0.37 eV above r²SCAN's, whose gap is 6.26 eV with the supercell's settings. Unless it is said below, a deep level stays put while those edges move, so its depth changes by that edge's shift.", "The level (+2/0) takes more than one electron at once (negative U), and there the charge +1 lies 0.65 eV higher.", "At a charge of +2, one P atom nearby moves 1.3 Å away from the site, and then has 4 O at 1.46 to 1.62 Å. At a charge of 0, its nearest P (at first 1.48 Å away) moves about 0.3 Å inwards.", "It didn't settle on every site, so a lower one may have been missed. No run was made at a negative charge, since the search stops where PBEsol shows no level of the defect's own for more electrons, so such a state isn't ruled out.", "O₂ is taken as no richer than at 1000 K and 1 bar, and all else is at 0 K. With the Fermi level less than 2.05 eV above the valence-band top its energy is below zero, so it would form until it had pushed the Fermi level back.", "Only the nearest neighbours are listed, so longer bonds may be left out. HSE06 often makes so wide a gap too narrow, by a few tenths of an eV or, in the widest, by over 2 eV, so levels may lie further from one edge or both than is given, and one just inside the true gap may be missed. The edges' error also passes into the formation energies of charged states, and of those with a shallow or localised carrier."]}, "run_times": {"this_property": ["Our DFT code, r²SCAN single point (50 atoms, 20 k-points): 15 s on 16 vCPUs (AMD EPYC).", "Our DFT code, HSE06 single point with band energies (50 atoms, 12 k-points, bands at 1 k-point): 4.1 min on 32 vCPUs (AMD EPYC).", "Our DFT code, r²SCAN single point with band energies (50 atoms, 32 k-points, bands at 4 k-points): 25 s on 16 vCPUs (AMD EPYC).", "Our DFT code, r²SCAN DFPT Γ-point phonons, permittivity and Born charges with their ground state (50 atoms, 20 k-points, further k-points of its own for the field's response): 7.2 min on 16 vCPUs (AMD EPYC).", "pydefect, finite-size charge corrections, 8 runs: 2 to 3 s each on 4 vCPUs, summing to 19 s.", "Its runs, timed or not, include those on the perfect crystal, and any on an element, but not those behind its hull of competing phases."]}}